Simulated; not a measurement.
{"formula": "La12CuIn3", "space_group": "P4/mmm", "property": "plasma frequency and Fermi velocity", "method": {"name": "r²SCAN", "program": "The DFT code and BoltzTraP2 26.3.1", "known_error": "In our tests on 28 metals, its plasma frequencies missed the measured ones by 13% in the median and were mostly too high, most of all in the magnets Fe and FeSn, at 1.7 and 2.6 times the measured."}, "notes": ["BoltzTraP2 interpolated the bands from 735 irreducible k-points. The sums over the Fermi surface are at 300 K, without spin–orbit coupling. The plasma frequency is Drude's, unscreened. All electrons are taken to have one mean free path λ, which isn't calculated. Correlations that make electrons heavier are left out.", "These are the figures of the magnetic order that is given, and can change much with that order."], "caution": "The crystal's structure or ground state is in some doubt; see the notes after the results.", "structure": {"cell": {"a": 5.074, "c": 19.832}, "sites": [["La", "1a", 0, 0, 0], ["La", "1b", 0, 0, 0.5], ["La", "2g", 0, 0, 0.2407], ["La", "4i", 0, 0.5, 0.1161], ["La", "4i", 0, 0.5, 0.372], ["Cu", "1c", 0.5, 0.5, 0], ["In", "1d", 0.5, 0.5, 0.5], ["In", "2h", 0.5, 0.5, 0.2435]], "relaxed_in": "r²SCAN", "starting_structure": "a calculated one from the Alexandria database"}, "values": {"plasma_frequency_eV": 2.79, "rms_fermi_velocity_1e5_m_per_s": 2.89, "resistivity_times_mean_free_path_1e-16_ohm_m2": 20.5, "lowest_plasma_frequency_eV": 2.45, "highest_plasma_frequency_eV": 2.95, "resistivity_times_mean_free_path_along_best_axis_1e-16_ohm_m2": 18.4, "resistivity_times_mean_free_path_along_worst_axis_1e-16_ohm_m2": 26.7, "spin_polarisation_of_current_percent": -1}, "ground_state": {"method": "r²SCAN", "program": "dft", "energy_above_hull_meV_per_atom": 63, "magnetic_order": "ferrimagnetic", "kind_of_order_is_decided_in_this_method": false}, "notes_on_the_results": {"notes": ["The plasma frequency is 2.95 eV in the ab plane and 2.45 along c, with a root mean square of 2.79.", "The resistivity times λ is 18.4 × 10⁻¹⁶ Ω m² in the ab plane and 26.7 along c, with a harmonic mean of 20.5.", "The mean plasma frequency is 1.96 eV for the majority spin and 1.98 eV for the minority spin, which add in squares. In these sums the two spins have 0.58 and 0.56 states per eV and atom, with root-mean-square velocities of 2.84 and 2.93 × 10⁵ m/s. With one relaxation time, the current's spin polarisation is 1%, in favour of the minority spin.", "The remaining notes are on the crystal's structure and ground state.", "The magnetic order is undecided, since the lowest states are too close to rank with confidence. DFT often gives a metal weak moments that the real one lacks, so this one's may not be real."]}, "run_times": {"this_property": ["r²SCAN single point with band energies, 10 runs (16 atoms, 512 k-points, spin-polarised): from 1.8 min (bands at 30 k-points) to 8.0 min (bands at 320 k-points) on 16 vCPUs, summing to 37 min.", "BoltzTraP2, band interpolation and Boltzmann transport, 5 runs (16 atoms): from 8 s (29 bands, 56 irreducible k-points) to 21 s (30 bands, 735 irreducible k-points) on 4 vCPUs (AMD EPYC), summing to 61 s.", "Together these used 10 vCPU-hours."]}}